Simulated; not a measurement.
{"conductor": "Mo (bcc)", "grain_boundary": "asymmetric 51.7° boundary (6 -8 5)/(2 0 -1) (Σ25)", "series": ["Asymmetric high-angle grain boundaries in Mo (bcc)", "The asymmetric 51.7° boundary (6 -8 5)/(2 0 -1) (Σ25) in cubic conductors"], "method_of_the_energies": "Plane-wave PAW DFT in our DFT code, at 0 K, without vibrations or spin–orbit coupling. The periodic cell has 219 atoms, and two boundaries about 16 Å apart, which an inversion makes alike. r²SCAN relaxed its atoms (to 0.015 eV/Å, on a coarser mesh, and without the program's test for saddles) and its third vector. The energies are single points on a mesh of 18 k-points in the whole zone, in a single layer along the normal, with a Gaussian smearing of 0.15 eV extrapolated to none, and with the search for lower electronic states on. Those in PBEsol and RPBE are on r²SCAN's structures, scaled evenly to each method's own bulk volume. The plane waves fade out smoothly around 450 eV in r²SCAN, 450 eV in PBEsol and 450 eV in RPBE. The boundary's energy is the excess over the perfect crystal, on the same k-points in the plane, so that much of their error cancels.", "method_of_the_resistance": "Landauer transmission at zero bias between two semi-infinite perfect crystals, from plane-wave PAW DFT in our DFT code, in r²SCAN, PBEsol and LAK (the meta-GGA of Lebeda, Aschebrock and Kümmel), all on one structure. The junction's potential comes from a slab of 321 atoms, with about 15 Å or more of each crystal, k-points that span 38 Å or more, a Gaussian smearing of 0.1 eV and no search for lower electronic states. Each crystal's potential comes from a bulk run of its own. The plane waves fade out smoothly around 450 eV in r²SCAN, 300 eV in PBEsol and 570 eV in LAK. The conductance per area, G, is averaged over the electrons' energies at 300 K, with the atoms at rest, and is summed over 42 inequivalent k-points in r²SCAN, on a fixed mesh of 10×8. With G₁ and G₂ the perfect crystals' ballistic conductances, the specific resistance is 1/G − (1/G₁ + 1/G₂)/2, a formula that takes the arriving electrons' directions to be randomised. 1 fΩ m² is 10⁻¹⁵ Ω m². The junction is one boundary of the periodic cell, cut midway to the next on each side, and not relaxed again. The program's second, refined self-consistent run was left out.", "structure_found_by": "Learned potentials only proposed the structures. 2 independent searches, and one more from their best, made 3,897 trials on the learned NEP89 and PET-MAD-XS, many with annealing, that varied the grains' slide and the boundary's number of atoms. The learned PET-MAD ranked the best. r²SCAN relaxed 5 candidates, and this is the lowest that ended soundly, as the relaxation's mesh ranked them. No larger repeat was tried, and the search kept the boundary to a layer about 10 Å thick.", "tests": "These tests began from our usual meshes, which have a single layer of k-points along the normal. We tested one randomly drawn high-angle boundary in each of nine conductors, in r²SCAN. Grains about 1.7 times as thick changed the energy by at most 3%. Outside MoSi2, they changed the resistance by 4% in Cu and by under 2% in the rest. In six, 18 Å of each crystal in place of 11, and a finer sum over k-points, each changed the resistance by under 1%. MoSi2's changed by 7% with a longer slab and by 2% with a finer sum. Searches twice as long, from other seeds, changed the energy by at most 1.9% for eight boundaries in elemental metals and eight in compounds, but two of their resistances by 5 and 9%. For one boundary each in CoAl, RhAl, IrAl, NiSi and NiSi2, 22 Å of each crystal in place of 15 changed the resistance by at most 0.4%, though a crystal's potential had strayed by up to 0.5 eV. On 15 ordered grain boundaries in 11 conductors, 25 Å of each crystal in the slab changed the resistance by at most 0.5%. As a second code, SIESTA with TBtrans repeated 21 of our smaller general boundaries and faults in PBEsol, on the same structures and by the same formula. Of those, 9 had guests, and all were drawn at random. Our DFT code's whole resistance differed from SIESTA's by a median 0.9%, and by at most 19%.", "lab_check": "This method missed its lab check. As a share of what measured polycrystals show for each boundary crossed, which is itself uncertain by up to twofold, the median resistance of three to five clean general boundaries was about 110% in Al, 30% in Cu and 30% in Ni. Against less certain measurements it was about 110% in Ag, 50% in Au and 90% in Mo. In Zn the search gave too few boundaries to compare. Earlier studies by this method missed too, as real boundaries in bulk metals resisted more than the calculated ones. These energies haven't been compared with measurements.", "geometry": {"chosen": "At random, from the boundaries with unlike planes on the two sides that fit a small periodic cell, are turned by over 15° and lie over 10° from a symmetric one, leaving out those near Σ3 to Σ11. It stands for a general boundary, but isn't a draw from a real film's.", "lower grain": {"plane": "(6 -8 5)", "along_x": "[-1 -2 -2]"}, "upper grain": {"plane": "(2 0 -1)", "along_x": "[-1 -2 -2]"}, "disorientation_deg": 51.7, "that_smallest_equivalent_rotation's_axis_from_the_boundary's_normal_deg": 59, "sigma": 25, "largest_strain_of_either_grain_in_the_plane_percent": 0.0, "r²SCAN_lattice_constants_A": [3.151, 3.151, 3.151]}, "energy_J_m2": {"r²SCAN": 2.03, "PBEsol": 1.97, "RPBE": 1.81}, "second_code": {"about": "The energy in J/m², from r²SCAN single points without spin in both programs, on the same structures and the same coarser k-points. VASP's cutoff is 600 eV.", "our DFT code": 2.064, "VASP": 2.061, "difference_percent": -0.1}, "resistance": {"r²SCAN": {"specific_resistance_fOhm_m2": 0.955, "conductance_per_fOhm_m2": 0.559, "perfect_crystal's_ballistic_conductance_per_fOhm_m2": {"lower grain": 1.2, "upper grain": 1.2}, "percent_of_channels_reflected": {"lower grain": 53.3, "upper grain": 53.5}, "percent_that_must_reflect_for_want_of_a_channel_at_the_same_wavevector_of_this_cell": {"lower grain": 4.0, "upper grain": 5.0}, "change_in_the_resistance_on_every_other_k_point_percent": 2.0}, "PBEsol": {"specific_resistance_fOhm_m2": 0.912, "conductance_per_fOhm_m2": 0.5827, "perfect_crystal's_ballistic_conductance_per_fOhm_m2": 1.24, "percent_of_channels_reflected": 53.1, "percent_that_must_reflect_for_want_of_a_channel_at_the_same_wavevector_of_this_cell": 5.0, "change_in_the_resistance_on_every_other_k_point_percent": 2.1}, "LAK": {"specific_resistance_fOhm_m2": 1.0, "conductance_per_fOhm_m2": 0.5357, "perfect_crystal's_ballistic_conductance_per_fOhm_m2": {"lower grain": 1.16, "upper grain": 1.16}, "percent_of_channels_reflected": {"lower grain": 53.6, "upper grain": 53.9}, "percent_that_must_reflect_for_want_of_a_channel_at_the_same_wavevector_of_this_cell": {"lower grain": 4.0, "upper grain": 5.0}, "change_in_the_resistance_on_every_other_k_point_percent": 1.3}}, "its_range_across_methods_as_percent_of_their_mean": 9.6, "resistivity_that_one_such_boundary_across_a_line_every_10_nm_would_add_uOhm_cm": {"r²SCAN": 9.55, "PBEsol": 9.12, "LAK": 10.0}, "resistance_over_that_of_a_wall_that_scatters_every_electron_at_random": {"r²SCAN": 1.1, "PBEsol": 1.1, "LAK": 1.2}, "copper_by_the_same_methods": {"of": "the same boundary", "specific_resistance_fOhm_m2": {"r²SCAN": 0.184, "PBEsol": 0.184, "LAK": 0.189}, "this_one's_over_that": {"r²SCAN": 5.2, "PBEsol": 5.0, "LAK": 5.3}}, "another_form_of_this_boundary": {"about": "In r²SCAN, the highest form on which one of the searches ended, as the relaxation's mesh ranked them.", "energy_J_m2": 2.04, "specific_resistance_fOhm_m2": 0.92}, "the_boundary": {"about": "In r²SCAN, against the perfect crystal with as many atoms. An atom is disturbed if its dozen or so nearest neighbours lie, as a root mean square, over 0.27 Å from their places on either side.", "repeat's_area_A2": 111.0, "excess_volume_A3_per_A2": 0.22, "disturbed_atoms_per_nm2": 30.6, "thickness_of_their_layer_A": 5.9, "change_in_pairs_within_3.8_A_per_nm2": {"Mo–Mo": -9.9}, "shortest_distances_A": {"Mo–Mo": {"here": 2.49, "in_the_bulk": 2.73}}, "roomiest_hole's_distance_to_its_atoms_A": {"here": 2.2, "in_the_bulk": 1.76}}, "structure": {"repeat_in_the_plane_A": [[9.4523, 0.0, 0.0], [-1.0503, 11.7422, 0.0]], "lower_crystal": {"fills_the_heights_below_A": -0.07, "vectors_A": [[9.4523, 0.0, 0.0], [-1.0503, 11.7422, 0.0], [-3.6759, -3.7105, 0.1409]], "atoms_A": [["Mo", 4.726, 0.0, 0.0]]}, "atoms_between_A": [["Mo", 4.726, 0.0, 0.0], ["Mo", -0.01, 8.024, 0.077], ["Mo", 5.783, 4.322, 0.334], ["Mo", 2.106, 0.618, 0.439], ["Mo", 6.815, 8.644, 0.506], ["Mo", 3.15, 4.917, 0.733], ["Mo", 8.922, 1.23, 0.883], ["Mo", 4.186, 9.259, 0.925], ["Mo", 0.522, 5.519, 1.153], ["Mo", 6.307, 1.841, 1.328], ["Mo", 1.565, 9.872, 1.335], ["Mo", 7.357, 6.128, 1.567], ["Mo", 3.673, 2.456, 1.752], ["Mo", 8.376, 10.495, 1.78], ["Mo", 4.732, 6.736, 1.952], ["Mo", 1.045, 3.052, 2.196], ["Mo", 5.761, 11.107, 2.252], ["Mo", 2.113, 7.346, 2.312], ["Mo", 7.9, 3.638, 2.636], ["Mo", 4.201, -0.003, 2.667], ["Mo", -0.528, 7.971, 2.694], ["Mo", 5.274, 4.248, 3.032], ["Mo", 1.53, 0.613, 3.112], ["Mo", 6.288, 8.597, 3.118], ["Mo", 2.627, 4.839, 3.465], ["Mo", 3.685, 9.21, 3.541], ["Mo", 8.354, 1.174, 3.603], ["Mo", 1.052, 9.838, 3.885], ["Mo", 0.006, 5.425, 3.94], ["Mo", 5.764, 1.815, 4.025], ["Mo", 6.855, 6.007, 4.272], ["Mo", 7.859, 10.425, 4.401], ["Mo", 3.114, 2.476, 4.501], ["Mo", 4.215, 6.621, 4.606], ["Mo", 1.62, 7.309, 4.827], ["Mo", 5.2, 10.997, 5.002], ["Mo", 0.459, 3.004, 5.02], ["Mo", 8.412, 7.933, 5.194], ["Mo", 2.568, 11.697, 5.22], ["Mo", 7.372, 3.595, 5.438], ["Mo", 5.79, 8.398, 5.636], ["Mo", 0.965, 0.493, 5.777], ["Mo", 4.799, 4.345, 5.862], ["Mo", 3.192, 8.986, 6.044], ["Mo", 7.701, 0.841, 6.373], ["Mo", 2.339, 4.974, 6.412], ["Mo", 0.756, 9.769, 6.446], ["Mo", 5.109, 1.973, 6.732], ["Mo", 7.711, 9.919, 7.05], ["Mo", 0.564, 7.197, 7.136], ["Mo", 2.353, 2.34, 7.28], ["Mo", -0.067, 4.626, 7.378], ["Mo", 7.245, 6.946, 7.536], ["Mo", 3.226, 11.493, 7.685], ["Mo", 5.259, 9.546, 7.819], ["Mo", 4.679, 6.743, 8.044], ["Mo", 9.077, 2.143, 8.068], ["Mo", 6.81, 4.362, 8.103], ["Mo", 0.576, 11.53, 8.381], ["Mo", 2.586, 9.079, 8.531], ["Mo", 4.226, 4.159, 8.755], ["Mo", 6.405, 1.787, 8.944], ["Mo", 2.14, 6.475, 8.959], ["Mo", 7.382, 11.343, 9.066], ["Mo", -0.065, 8.882, 9.101], ["Mo", 1.62, 3.951, 9.516], ["Mo", 3.755, 1.621, 9.622], ["Mo", -0.557, 6.254, 9.664], ["Mo", 6.814, 8.616, 9.706], ["Mo", 4.752, 11.013, 9.81], ["Mo", 8.435, 3.726, 10.292], ["Mo", 6.274, 6.022, 10.292], ["Mo", 1.125, 1.421, 10.329], ["Mo", 4.22, 8.361, 10.441], ["Mo", 2.094, 10.769, 10.474], ["Mo", 5.815, 3.486, 11.009], ["Mo", 3.701, 5.802, 11.017], ["Mo", 7.933, 1.17, 11.077], ["Mo", -0.517, 10.528, 11.131], ["Mo", 1.57, 8.138, 11.153], ["Mo", 3.197, 3.257, 11.708], ["Mo", 1.071, 5.572, 11.737], ["Mo", 5.279, 0.919, 11.789], ["Mo", 8.395, 7.903, 11.806], ["Mo", 6.326, 10.287, 11.832], ["Mo", 0.568, 3.03, 12.426], ["Mo", 7.895, 5.341, 12.45], ["Mo", 2.656, 0.683, 12.481], ["Mo", 5.792, 7.678, 12.492], ["Mo", 3.695, 10.046, 12.53], ["Mo", 5.277, 5.119, 13.149], ["Mo", 7.385, 2.791, 13.153], ["Mo", 0.035, 0.443, 13.179], ["Mo", 3.162, 7.448, 13.203], ["Mo", 1.06, 9.809, 13.224], ["Mo", 4.76, 2.556, 13.86], ["Mo", 2.655, 4.884, 13.865], ["Mo", 6.858, 0.201, 13.897], ["Mo", 0.531, 7.216, 13.909], ["Mo", 7.892, 9.574, 13.917], ["Mo", 2.134, 2.317, 14.569], ["Mo", 0.025, 4.655, 14.572], ["Mo", 3.176, 11.705, 14.598], ["Mo", 7.361, 6.988, 14.606], ["Mo", 5.262, 9.335, 14.62], ["Mo", 8.964, 2.083, 15.273], ["Mo", 6.853, 4.422, 15.281], ["Mo", 0.549, 11.464, 15.303], ["Mo", 4.743, 6.755, 15.313], ["Mo", 2.637, 9.097, 15.325]], "upper_crystal": {"fills_the_heights_above_A": 15.651, "vectors_A": [[-2.1005, 2.3484, 0.0], [-5.2513, -4.6969, 0.0], [-0.5251, -2.5833, 0.7045]], "atoms_A": [["Mo", 6.323, 1.832, 16.003]]}}, "run_times": ["r²SCAN relaxation of the bulk, in our DFT code (1 atoms): 6 s on 16 vCPUs (AMD EPYC).", "search for the boundary's low forms, on the learned potentials NEP89, PET-MAD-XS and PET-MAD, 3 runs: 1,848 to 1,859 s each on 32 vCPUs (Intel Xeon).", "r²SCAN relaxation of a form of the boundary, in our DFT code, 5 runs (206 to 225 atoms): 338 to 1,446 s each on 16 vCPUs (AMD EPYC, Intel Xeon, Intel Xeon 6975P-C).", "r²SCAN single points of the grains' perfect crystals, in our DFT code, 2 runs (1 atoms): 7 to 31 s each on 16 vCPUs (AMD EPYC, Intel Xeon).", "r²SCAN single point of the bicrystal, in our DFT code, 2 runs (211 to 219 atoms): 113 to 119 s each on one H100.", "PBEsol relaxation of the bulk, in our DFT code (1 atoms): 7 s on 16 vCPUs (AMD EPYC).", "PBEsol single point of the bicrystal, in our DFT code (219 atoms): 81 s on one H100.", "PBEsol single points of the grains' perfect crystals, in our DFT code (1 atoms): 17 s on 16 vCPUs (AMD EPYC 9R45).", "RPBE relaxation of the bulk, in our DFT code (1 atoms): 9 s on 16 vCPUs (AMD EPYC).", "RPBE single point of the bicrystal, in our DFT code (219 atoms): 76 s on one H100.", "RPBE single points of the grains' perfect crystals, in our DFT code (1 atoms): 27 s on 16 vCPUs (Intel Xeon 6975P-C).", "r²SCAN transmission in our DFT code, 2 runs (317 to 321 atoms): 220 to 257 s each on one H100.", "PBEsol transmission in our DFT code (321 atoms): 197 s on one H100.", "LAK transmission in our DFT code (321 atoms): 281 s on one H100."]}